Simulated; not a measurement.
{"formula": "BaBi(BF4)F6", "space_group": "Pnma", "property": "refractive index and optical absorption", "method": {"name": "r²SCAN by independent particles, moved to HSE06's gap, without excitons, local fields, phonons or spin–orbit coupling", "program": "dft", "known_error": "In our tests on 54 crystals with direct gaps over 1.2 eV, it missed the refractive index measured below the gap by 3% on average, while Abbe numbers were about a quarter too high, and absorption near the edge was often only half the measured."}, "notes": ["If p, d or f levels of Bi form a band edge, spin–orbit coupling mixes them, which can brighten a weak or forbidden transition, though not one that parity forbids.", "The onsets rest on HSE06's gap, which is too narrow in such halides, and leave out excitons, which lower a real edge and so take back part of that error. In our tests on five, that gap lay from 1.5 eV under the measured edge of absorption to 0.3 above it.", "The remaining notes are on the crystal's structure and ground state.", "The gap of a halide in r²SCAN is typically 25 to 35% too narrow, by our tests."], "structure": {"cell": {"a": 10.812, "b": 6.785, "c": 11.75}, "sites": [["Ba", "4c", 0.2198, 0.25, 0.0932], ["Bi", "4c", 0.4992, 0.25, 0.7889], ["B", "4c", 0.3446, 0.25, 0.4199], ["F", "4c", 0.104, 0.25, 0.8504], ["F", "4c", 0.3011, 0.25, 0.308], ["F", "4c", 0.3964, 0.25, 0.9311], ["F", "4c", 0.4745, 0.25, 0.4193], ["F", "8d", 0.1036, 0.0379, 0.6416], ["F", "8d", 0.1122, 0.5429, 0.2231], ["F", "8d", 0.1979, 0.5821, 0.9765]], "relaxed_in": "r²SCAN", "starting_structure": "a guess, made by putting other elements into another crystal's structure, and relaxing or resizing it with learned potentials"}, "values": {"refractive_index_at_long_wavelengths": 1.45, "electronic_permittivity": 2.09, "refractive_index_at_589_nm": 1.46, "birefringence_at_long_wavelengths": 0.002, "birefringence_at_589_nm": 0.002, "abbe_number": 53, "onset_of_direct_absorption_at_1_per_μm_eV": 5.15, "onset_above_band_gap_eV": 0.24, "onset_of_direct_absorption_at_10_per_μm_eV": 5.87, "direct_absorption_at_589_nm_per_μm": 0, "efficiency_of_an_ideal_solar_cell_0.5_μm_thick_by_direct_absorption_percent": 0.0}, "ground_state": {"method": "r²SCAN", "program": "dft", "energy_above_hull_meV_per_atom": 0, "magnetic_order": "none"}, "notes_on_the_results": {"notes": ["Every transition is moved up by 1.47 eV, which makes the least direct gap 4.91 eV, as in HSE06. That is also its band gap.", "The transition across r²SCAN's least direct gap, at Γ, is forbidden or nearly so: its Kane energy 2|p|²/m is under 0.01 eV. No transition at that point up to 3.0 eV higher has a mean Kane energy of 1 eV.", "The polarisations' onsets lie close together: their spread, from where one reaches 1 per μm to where all do, is 0.01 eV.", "Up to 12 eV, the mean ε₂, smoothed by 0.1 eV, has peaks of 1.3 at 6.4 eV and 6.0 at 8.6 eV."]}, "run_times": {"this_property": ["HSE06 single point with band energies (52 atoms, 12 k-points, bands at 6 k-points): 63 s on 32 vCPUs (Intel Xeon).", "r²SCAN single point with independent-particle optics (52 atoms, 24 k-points, 390 bands, k·p interpolation between the k-points): 43 s on 16 vCPUs (AMD EPYC).", "r²SCAN single point with independent-particle optics (52 atoms, 24 k-points, 1 k-point for the optics, 106 empty bands): 55 s on 16 vCPUs (Intel Xeon).", "Together these used 60 vCPU-minutes."]}}